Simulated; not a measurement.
{"material": "amorphous Ge₄₀Zr₄₀Hf₂₀ oxide", "nominal_atomic_percent": {"Ge": 13.33, "Hf": 6.67, "O": 66.67, "Zr": 13.33}, "how_its_cells_were_made": "The learned potential PET-MAD-S 1.6 cooled 6 melts of about 98 atoms (starting temperature 3500 to 4100 K) at 77 to 91 K/ps, with its pressure corrected to DFT's, to 45% of their starting temperature, and then to 300 K in a few ps. VASP, in r²SCAN+rVV10 without spin, then relaxed each glass's atoms and volume at 0 K. Springs kept the hot anions from pairing. So fast a quench leaves more disorder than a real glass has, and the composition may really crystallise or unmix.", "cells": 6, "density": {"method": "The volume that VASP's r²SCAN+rVV10 gave after the learned potential's quench.", "known_error": "It was 4% from the measured density (root mean square) in 45 oxide glasses and dense films.", "g_per_cm3": 5.74}, "thermal_conductivity": {"method": "Calculated by the harmonic theory of Allen and Feldman, in r²SCAN+rVV10 without spin, by our plane-wave PAW DFT code. That relaxed each cell's atoms again at its volume, to 0.003 eV/Å, and found its force constants by perturbation theory, at 500 eV and Γ. They were interpolated to 4×4×4 wavevectors, with the long-ranged forces of the Born charges. A mode's diffusivity sums its couplings to the others by the heat flux, and we gave that sum's delta function a Gaussian's standard deviation of 1.1 to 1.2 meV, which is four spacings of the lower half of the modes. The modes have Bose–Einstein statistics, and the structure is frozen at every temperature. Anharmonicity, the long free paths of sound waves, any electrons' heat and a film's interfaces are left out.", "known_error": "It usually reads low, and it failed its check on films. For about 55 bulk oxide glasses at room temperature, it gave a median 0.8 of the measured value, and 0.65 to 1.1 for eight in ten. About a quarter of those were measured as diffusivities, which we multiplied by our own heat capacities. For 19 oxide and nitride films the median was 0.8 too, but that range was 0.5 to 1.6, and it predicted the changes between one laboratory's films no better than assuming none. In–Zn and In–Ga–Zn oxides read 0.45 to 0.75, and no oxide of Hf or Zr could be checked. Other temperatures are nearly unchecked, and the cold values can be much lower still, as Si₃N₄'s was at 100 K.", "numerical_tests": "In tests on three to fourteen oxide cells each, other k-points, a higher cutoff or HSE06 moved the value at 300 K by under 2%. Twice the atoms moved Al₂O₃'s by 2%, and SiO₂'s by −1 ± 8%. VASP's force constants, with our own sum, agreed within 3% in two cells.", "at_300_k_w_per_m_k": 0.816, "its_standard_error_over_the_cells": 0.01, "by_cell_at_300_k_w_per_m_k": {"1": 0.886, "2": 0.801, "3": 0.806, "4": 0.819, "5": 0.794, "6": 0.789}, "thermal_diffusivity_at_300_k_mm2_per_s": 0.344, "by_temperature_w_per_m_k": {"100 K": 0.415, "150 K": 0.571, "200 K": 0.68, "250 K": 0.759, "300 K": 0.816, "400 K": 0.888, "500 K": 0.929, "600 K": 0.955}}, "minimum_thermal_conductivity": {"method": "Cahill and Pohl's formula, for comparison, with the speeds of sound from Voigt's averages of VASP's r²SCAN+rVV10 elastic constants. For those a learned potential proposed how the ions follow a strain.", "known_error": "For about 75 oxides and nitrides, the value at 300 K was a median 1.0 times the measured one, and 0.7 to 1.6 for eight in ten. Such cells' Young's moduli average about a fifth under the measured ones, so the speeds are probably a tenth low.", "longitudinal_and_transverse_speeds_km_per_s": [5.15, 2.76], "at_300_k_w_per_m_k": 0.96, "at_high_temperature_w_per_m_k": 1.1}, "thermodynamics": {"method": "Our harmonic sums over the same r²SCAN+rVV10 modes of our DFT code, at constant volume.", "known_error": "They weren't checked against measurements. They leave out anharmonicity, expansion, the glass transition and the configurational entropy.", "heat_capacity_j_per_g_k": {"100 K": 0.168, "150 K": 0.255, "200 K": 0.323, "250 K": 0.374, "300 K": 0.413, "400 K": 0.464, "500 K": 0.494, "600 K": 0.512}, "vibrational_entropy_at_300_k_j_per_k_and_mole_of_atoms": 18.9, "zero_point_energy_mev_per_atom": 72.5}, "vibrations": {"method": "Our sums over the same harmonic r²SCAN+rVV10 modes and Allen–Feldman diffusivities of our DFT code, with the cells pooled. A participation ratio is 1 where all atoms share a mode's energy equally.", "known_error": "They weren't checked against measurements. In four cells of various glasses, VASP's wavenumbers agreed within about 5 cm⁻¹ (root mean square). So small a cell describes the lowest band poorly, and overstates a localised mode's participation ratio.", "columns": ["per cent of the modes", "their mean diffusivity in mm²/s", "per cent of the conductivity at 300 K", "their mean participation ratio at Γ", "per cent of the infrared intensity at Γ, by the Born charges of every cell"], "by_wavenumber_per_cm": {"0 to 50": [1.3, 1.013, 5.2, 0.21, 0.1], "50 to 100": [6.5, 0.551, 13.9, 0.28, 0.6], "100 to 150": [8.9, 0.445, 15.2, 0.33, 1.4], "150 to 200": [9.3, 0.383, 13.2, 0.39, 2.9], "200 to 250": [9.2, 0.348, 11.4, 0.43, 5.5], "250 to 300": [8.7, 0.31, 9.2, 0.42, 7.8], "300 to 350": [7.4, 0.275, 6.6, 0.4, 9.2], "350 to 400": [6.5, 0.257, 5.1, 0.36, 10.6], "400 to 450": [6.3, 0.243, 4.4, 0.32, 9.7], "450 to 500": [5.9, 0.237, 3.7, 0.3, 9.0], "500 to 550": [5.2, 0.245, 3.0, 0.27, 8.8], "550 to 600": [4.2, 0.248, 2.3, 0.2, 6.4], "600 to 650": [3.3, 0.281, 1.8, 0.21, 5.0], "650 to 700": [3.1, 0.255, 1.4, 0.2, 4.0], "700 to 750": [3.1, 0.261, 1.3, 0.19, 5.3], "750 to 800": [3.7, 0.228, 1.2, 0.17, 4.9], "800 to 850": [3.1, 0.194, 0.7, 0.15, 3.7], "850 to 900": [2.0, 0.119, 0.3, 0.08, 2.1], "900 to 950": [1.5, 0.098, 0.1, 0.05, 2.1], "950 to 1000": [0.8, 0.084, 0.1, 0.03, 1.1]}}, "dielectric_response": {"method": "Perturbation theory in r²SCAN+rVV10 by our DFT code, on a shifted 2×2×2 mesh, with the ions' part from the harmonic modes at Γ. One soft mode can dominate that part in a cell, so these are medians over every cell.", "known_error": "These weren't themselves checked against measurements. In 356 oxide cells both constants were a median 2% above those of a method in VASP, whose static constant erred by about 25% against measured oxides. That one was 1.6 to 1.8 times too high for five of nine films with much La or Zr, and only 0.4 to 0.6 of the four highest measured constants, those of Nb₂O₅, SrTa₂O₆, LaLuO₃ and a bismuth borate.", "electronic_dielectric_constant": 3.9, "static_dielectric_constant": 15.0, "mean_born_charges_e": {"Ge": 3.7, "Hf": 4.94, "O": -2.24, "Zr": 5.03}}, "run_times": ["r²SCAN+rVV10 relaxation, perturbation theory with a field and Allen–Feldman sums in our DFT code, 6 runs (96 to 99 atoms): 546 to 626 s each on 16 vCPUs (AMD EPYC)."]}